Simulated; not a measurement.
{"formula": "Fe3B7O13Cl", "space_group": "R3c", "property": "lattice thermal conductivity", "of": {"temperature_K": 600}, "method": {"name": "the phonons' Boltzmann equation with three-phonon, four-phonon and isotope scattering but none by spins, and wave-like tunnelling between branches, on forces from r²SCAN+U", "program": "The DFT code, phono3py 4.13 and FourPhonon 1.3, with our own scripts for the force constants", "known_error": "In our test of r²SCAN near 300 K on 44 crystals that are bonded in three dimensions, it lay typically 13% above single crystals' measured values and 50% above polycrystals', and one in ten was off by a factor of 2. None of those was a metal or a magnet, or held hydrogen."}, "notes": ["The conductivity is a mean over directions, for the perfect lattice as it is at 0 K, whether or not that survives to this temperature.", "The force constants were fitted to the forces in 48 randomly displaced supercells, with Born charges found by perturbation theory with PBEsol+U, on the crystal as relaxed in that, with a U of 3.5 eV on Fe.", "The forces are those of the antiferromagnetic state that was calculated, at 0 K. Heat that the spins carry is left out, and so is their scattering of phonons. That scattering would lower the lattice's part, above all where the spins are disordered. In our test at 300 K, MnF₂, MnO and MnTe, and NiO and Fe₂O₃ with a U, came out at 0.7 to 1.4 times their measured conductivities, but Cr₂O₃ at 3.4 times.", "The strongest bonds set the cubic forces' share, which says little of a loosely held atom.", "The carriers' medians are weighted by the heat that each mode carries, and that of the free path needn't be the product of the other two. These medians follow whichever modes still carry the heat, so more scattering can raise them.", "Branches are counted from the lowest at each wavevector.", "The phonons' mesh has 225 wavevectors, and a listed mode's share of the heat is that of all its equivalent wavevectors together. The modes nearest Γ also stand for the longer waves that the mesh misses, so their shares, and those of the lowest frequencies, depend on the mesh.", "Tunnelling between branches is in the conductivity, and is left out of the shares of the heat and of the medians.", "The heat capacity and the diffusivity too are the vibrations' alone.", "Wavevectors q are in the reciprocal axes of the conventional cell.", "The remaining notes are on the crystal's structure and ground state.", "In our tests on oxides, the gap in r²SCAN with a U missed measured ones by 0.5 eV on average, and was about as often too wide as too narrow.", "r²SCAN+U can choose the wrong magnetic order, or give one to a crystal that really has none."], "structure": {"cell": {"a": 8.639, "c": 21.053}, "sites": [["Fe", "18b", 0.0381, 0.5184, 0], ["B", "6a", 0, 0, 0.1094], ["B", "18b", 0.0051, 0.501, 0.2558], ["B", "18b", 0.0997, 0.2023, 0.4773], ["O", "6a", 0, 0, 0.493], ["O", "18b", 0.0009, 0.1591, 0.612], ["O", "18b", 0.0231, 0.2246, 0.9185], ["O", "18b", 0.0303, 0.4443, 0.6943], ["O", "18b", 0.0752, 0.3786, 0.1354], ["Cl", "6a", 0, 0, 0.2738]], "relaxed_in": "r²SCAN+U (U = 2.5 eV on Fe)", "starting_structure": "a measured one from the Crystallography Open Database"}, "values": {"conductivity_W_per_m_K": 5.2, "conductivity_by_axis_W_per_m_K": {"a": 5.0, "b": 5.0, "c": 5.7}, "isotopically_pure_conductivity_W_per_m_K": 5.2, "conductivity_in_100_nm_grains_W_per_m_K": 3.7, "conductivity_by_axis_within_one_100_nm_grain_W_per_m_K": {"a": 3.7, "b": 3.7, "c": 3.9}, "frequency_below_which_heat_is_carried_in_100_nm_grains_cm-1": {"50%": 83, "90%": 450}, "percent_of_heat_by_the_lowest_three_branches_in_100_nm_grains": 59, "lattice_thermal_diffusivity_mm2_per_s": 1.5, "isochoric_heat_capacity_MJ_per_m3_K": 3.56, "heat_carriers": {"median_free_path_nm": 45, "median_speed_km_per_s": 4.2, "median_lifetime_ps": 7.8, "percent_of_heat_capacity_that_carries_half_the_heat": 0.27}, "frequency_below_which_heat_is_carried_cm-1": {"50%": 73, "90%": 310}, "percent_of_heat_by_frequency_cm-1": {"0 to 100": 73, "100 to 200": 11, "200 to 300": 5, "300 to 400": 3, "400 to 500": 2, "500 to 600": 2, "over 600": 4}, "percent_of_heat_by_branch": {"1": 28, "2": 25, "3": 19, "4": 2, "5": 1, "6": 0, "7 to 144": 25}, "modes_that_carry_the_most_heat": [{"branch": 1, "at": "q = (1/5, 0, 0)", "equivalent_wavevectors": 6, "frequency_cm-1": 43, "speed_km_per_s": 4.5, "lifetime_ps": 28, "percent_of_heat": 7.2}, {"branch": 3, "at": "q = (1/5, 0, 0)", "equivalent_wavevectors": 6, "frequency_cm-1": 76, "speed_km_per_s": 7.4, "lifetime_ps": 7.8, "percent_of_heat": 5.2}, {"branch": 3, "at": "q = (0, 0, 1/3)", "equivalent_wavevectors": 2, "frequency_cm-1": 42, "speed_km_per_s": 7.8, "lifetime_ps": 37, "percent_of_heat": 4.9}, {"branch": 2, "at": "q = (1/5, 0, 0)", "equivalent_wavevectors": 6, "frequency_cm-1": 45, "speed_km_per_s": 4.8, "lifetime_ps": 17, "percent_of_heat": 4.8}, {"branch": 2, "at": "q = (0, 0, 1/3)", "equivalent_wavevectors": 2, "frequency_cm-1": 26, "speed_km_per_s": 4.7, "lifetime_ps": 74, "percent_of_heat": 3.6}, {"branch": 1, "at": "q = (0, 0, 1/3)", "equivalent_wavevectors": 2, "frequency_cm-1": 26, "speed_km_per_s": 4.7, "lifetime_ps": 74, "percent_of_heat": 3.6}, {"branch": 1, "at": "q = (1/5, 0, 1/3)", "equivalent_wavevectors": 6, "frequency_cm-1": 50, "speed_km_per_s": 4.3, "lifetime_ps": 19, "percent_of_heat": 3.6}, {"branch": 1, "at": "q = (0, 1/5, 1/3)", "equivalent_wavevectors": 6, "frequency_cm-1": 48, "speed_km_per_s": 4.4, "lifetime_ps": 18, "percent_of_heat": 3.5}], "heat_capacity_weighted_anharmonic_linewidth_percent_of_frequency": 2.0, "cubic_forces_at_classical_thermal_displacements_percent_of_harmonic": 15, "four_phonon_percent_of_heat_carrying_phonons_scattering": 7, "tunnelling_percent_of_conductivity": 21}, "ground_state": {"method": "r²SCAN+U", "program": "dft", "energy_above_hull_meV_per_atom": 0, "magnetic_order": "antiferromagnetic"}, "notes_on_the_results": {"notes": ["The conductivity would be 7% higher without four-phonon scattering, and unchanged in the relaxation-time approximation.", "Our own correction for the longest sound waves, which phono3py's mesh samples poorly, gives 13% of the conductivity.", "The grains' walls are taken to scatter every phonon. The conductivity in grains includes 1.1 W/(m K) of tunnelling, which was calculated again with the walls' scattering added to the modes' widths. The values by axis within one grain include tunnelling.", "Tunnelling isn't calculated again for the mean values without four-phonon scattering and with one isotope of each element, but is held at 1.1 W/(m K).", "By the fitted force constants, the lowest optical mode at Γ is 94 cm⁻¹, with 70% of its kinetic energy on Fe and 22% on Cl; and the lowest mode of the waves that double the cell, at q = (0, 0, 3/2), is 84 cm⁻¹, moving the atoms mostly perpendicular to c, with 56% of its kinetic energy on Fe, 21% on O and 16% on Cl. A mode can be low because its atoms are heavy, so these shares needn't show which atom is held most loosely.", "A separate calculation of its harmonic spectrum, by frozen waves, found no imaginary mode at its own wavevectors."]}, "run_times": {"this_property": ["Drawing of randomly displaced supercells: 9 s on 4 vCPUs (AMD EPYC).", "r²SCAN+U single point, 52 runs (spin-polarised): from 52 s (144 atoms, 2 k-points) to 25 min (240 atoms, 4 k-points) on 16 vCPUs, summing to 4.0 h.", "PBEsol+U single point, 3 runs (48 atoms, spin-polarised): from 26 s (3×3×3 k-mesh) to 59 s (108 k-points) on 16 vCPUs (Intel Xeon), summing to 1.9 min.", "PBEsol+U search for the lowest filling of the orbitals (48 atoms, 9 k-points, spin-polarised, light settings): 3.6 min on 4 vCPUs (Intel Xeon).", "PBEsol+U relaxation (48 atoms, 3×3×3 k-mesh, spin-polarised, 6 steps): 68 s on 16 vCPUs (Intel Xeon).", "PBEsol+U single point with band energies, 2 runs (48 atoms, 108 k-points, spin-polarised): 76 s (bands at 25 k-points) and 1.7 min (bands at 44 k-points) on 16 vCPUs (Intel Xeon).", "PBEsol+U DFPT permittivity and Born charges with their ground state (48 atoms, 3×3×3 k-mesh, spin-polarised): 19 min on 16 vCPUs (Intel Xeon).", "phono3py and FourPhonon, phonon Boltzmann transport with three-phonon scattering and randomly sampled four-phonon processes, after a fit of force constants to given forces (48 atoms, 225 three-phonon q-points): 18 min on 16 vCPUs (AMD EPYC).", "Together these used 76 vCPU-hours."]}}